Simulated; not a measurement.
{"material": "amorphous Si₅₈N₂₆H₁₀O₆ at 2.644 g/cm³", "family": "covalent amorphous films", "design": {"base": "Si", "second": "O", "second_percent": 6, "third": "N", "third_percent": 26, "fourth": "H", "fourth_percent": 10, "packing": 103}, "nominal_atomic_percent": {"H": 10.0, "N": 26.0, "O": 6.0, "Si": 58.0}, "method": "One cell of this glass, which learned potentials quenched from the melt and DFT then relaxed. One cell's values scatter about the glass's. Springs hindered gas molecules from forming while it was hot, and O from bonding to C or H. The density is an input. So fast a quench leaves far more dangling bonds than a real film has, and the composition may really crystallise or unmix. VASP then calculated the cells in r²SCAN+rVV10 at one k-point, without spin. A cell counts as relaxed if no force is over 0.15 eV/Å. A learned potential proposes how the ions follow a strain or a field, and directions in which it slides are pinned. That can leave one cell's modulus a fifth too high. The moduli are Voigt's averages, an upper bound. Neighbours are counted within 0.4 Å of the sum of their covalent radii but not across four-membered rings, and their means are over the atoms other than hydrogen. The mean bond length averages each kind of bond's median, and leaves out bonds to hydrogen. The formation energy is from the elements' crystals and molecules, whose runs had their own cutoff and k-meshes, with no correction. The electrons' responses are plain r²SCAN's. The spectrum is of independent electrons on a finer mesh, with the empty bands raised by HSE06's shift. The index is at 633 nm, from ε∞ in a finite field, with that spectrum's dispersion. A defect's absorption can pull a cell's index below √ε∞.", "check_against_measurements": {"summary": "Against measurements on deposited films, at their measured densities, this method's mean error, and its root-mean-square error in a change, were: Young's modulus 15% high and 31% (9 cases, and 4 with no value); index 31% high and 76% (10 cases, and 7 with no value); dielectric constant κ 4% low and 23% (13 cases, and 1 with no value). Over amorphous materials of all sorts, they were 1% high and 2% for 50 bond lengths, and 1% high and 13% for 53 coordination numbers. The index did no better than predicting no change. No formation energy or thermal conductivity was compared.", "properties": {"Young's modulus": {"bar": "missed, with an error in a change of 31%, against a bar of 22% and 143% for predicting no change", "least_change_taken_as_resolved": "37%"}, "dielectric constant κ": {"bar": "missed, with an error in a change of 23%, against a bar of 15% and 40% for predicting no change", "least_change_taken_as_resolved": "27%"}, "mean bond length": {"bar": "missed, with an error in a change of 2.7% among films, against a bar of 2% and 22% for predicting no change", "least_change_taken_as_resolved": "4%"}, "mean coordination number": {"bar": "missed, with an error in a change of 13% (15% among films), against a bar of 10% and 69% for predicting no change", "least_change_taken_as_resolved": "17%"}}, "failed": {"refractive index": "an error in a change of 76%, against a bar of 3.5% and 18% for predicting no change"}}, "atoms_in_the_cell": {"H": 11, "N": 29, "O": 7, "Si": 64}, "density_g_per_cm3": 2.644, "youngs_modulus_gpa": 157.956, "mean_coordination": 3.51, "mean_bond_length_angstrom": 1.977, "formation_energy_ev_per_atom": -0.601, "pressure_gpa": 1.612, "bulk_modulus_gpa": 109.137, "shear_modulus_gpa": 62.742, "failures": [], "structure_from_the_learned_potential": {"cubic_cell_side_angstrom": 11.348, "positions_angstrom": {"H": [[2.467, 10.289, 6.234], [0.046, 9.054, 7.939], [4.532, 7.479, 11.071], [1.017, 2.873, 0.553], [1.591, 9.043, 8.812], [7.088, 0.152, 1.964], [9.553, 7.934, 8.189], [2.714, 10.865, 1.647], [3.471, 10.25, 3.602], [2.337, 5.132, 1.79], [3.724, 1.659, 11.102]], "N": [[4.863, 11.144, 5.496], [11.069, 7.177, 10.998], [9.03, 7.41, 1.782], [4.069, 9.25, 9.554], [7.626, 5.121, 2.812], [7.27, 4.942, 5.693], [0.583, 2.404, 9.372], [1.905, 9.06, 0.048], [1.582, 4.946, 10.465], [7.288, 9.369, 6.045], [4.84, 9.805, 0.708], [6.229, 7.375, 1.626], [8.078, 0.903, 9.7], [10.73, 11.215, 10.05], [7.402, 7.383, 4.19], [2.217, 0.029, 9.69], [10.41, 9.653, 0.964], [8.814, 9.629, 3.497], [9.234, 10.469, 7.81], [5.212, 0.329, 9.673], [4.837, 0.944, 2.966], [6.024, 9.664, 3.342], [10.841, 9.675, 5.553], [8.267, 7.708, 10.433], [4.64, 6.374, 5.368], [6.836, 0.529, 7.297], [7.621, 9.653, 0.988], [8.918, 5.19, 0.254], [0.335, 0.313, 7.507]], "O": [[3.414, 2.878, 1.758], [0.557, 0.538, 1.133], [11.232, 2.438, 2.809], [8.843, 0.041, 5.386], [2.081, 1.025, 3.19], [9.326, 0.918, 0.726], [10.902, 11.344, 3.468]], "Si": [[4.803, 10.802, 3.822], [9.348, 6.848, 0.152], [4.392, 8.529, 8.006], [8.425, 1.906, 11.059], [0.811, 6.374, 9.785], [7.634, 6.604, 5.738], [8.343, 7.268, 8.758], [8.35, 4.212, 1.569], [10.596, 11.267, 0.41], [7.891, 3.891, 6.95], [4.657, 3.193, 6.743], [7.583, 6.789, 2.589], [3.89, 9.852, 6.198], [6.689, 8.095, 7.255], [6.564, 2.872, 0.72], [0.529, 3.549, 10.693], [9.987, 6.46, 5.98], [6.473, 1.373, 2.461], [10.846, 10.182, 7.2], [7.702, 9.354, 10.616], [5.805, 1.173, 6.024], [3.025, 7.887, 2.819], [0.365, 8.461, 0.674], [1.418, 4.834, 4.931], [9.893, 10.549, 4.43], [10.442, 3.851, 2.646], [3.165, 9.545, 1.234], [0.639, 0.687, 9.168], [9.399, 2.554, 5.754], [3.688, 7.807, 5.014], [4.609, 5.778, 7.056], [0.713, 7.628, 2.827], [0.835, 3.259, 7.801], [8.006, 10.783, 6.689], [11.321, 8.07, 5.042], [5.49, 5.45, 9.51], [7.409, 2.121, 4.446], [9.028, 9.148, 1.854], [6.784, 4.322, 4.137], [1.746, 6.972, 5.995], [0.246, 1.631, 6.284], [0.548, 1.006, 2.697], [2.71, 6.83, 8.091], [4.617, 5.13, 4.108], [6.111, 9.142, 1.665], [3.434, 1.941, 3.1], [5.338, 6.44, 0.403], [9.1, 10.87, 9.46], [7.344, 9.086, 4.335], [3.269, 3.422, 4.882], [2.407, 9.647, 9.848], [3.28, 4.553, 10.045], [9.56, 3.953, 10.522], [10.43, 4.483, 4.892], [6.239, 3.405, 8.553], [9.06, 5.031, 8.532], [3.615, 1.038, 9.601], [0.91, 5.328, 2.695], [3.786, 5.853, 2.048], [6.577, 1.128, 8.905], [11.203, 5.5, 7.818], [5.355, 10.04, 10.379], [3.102, 2.949, 8.352], [4.193, 3.091, 0.327]]}}, "structure_relaxed_by_dft": {"cubic_cell_side_angstrom": 11.348, "positions_angstrom": {"H": [[2.479, 10.271, 6.171], [0.057, 9.027, 7.927], [4.377, 7.502, 11.125], [0.98, 2.824, 0.552], [1.603, 8.994, 8.8], [7.078, 0.178, 1.949], [9.635, 7.912, 8.181], [2.746, 10.902, 1.635], [3.478, 10.25, 3.626], [2.339, 5.146, 1.763], [3.676, 1.643, 11.106]], "N": [[4.864, 11.231, 5.507], [11.071, 7.182, 10.978], [9.01, 7.406, 1.779], [4.086, 9.234, 9.557], [7.643, 5.118, 2.828], [7.209, 4.95, 5.725], [0.534, 2.387, 9.359], [1.928, 9.063, 0.06], [1.527, 4.917, 10.47], [7.276, 9.401, 6.056], [4.853, 9.822, 0.699], [6.21, 7.395, 1.632], [8.089, 0.859, 9.718], [10.744, 11.169, 10.041], [7.373, 7.398, 4.193], [2.221, 0.013, 9.663], [10.413, 9.631, 0.956], [8.812, 9.618, 3.5], [9.241, 10.46, 7.807], [5.2, 0.334, 9.657], [4.823, 0.97, 2.948], [6.024, 9.704, 3.351], [10.841, 9.676, 5.537], [8.274, 7.701, 10.424], [4.665, 6.321, 5.405], [6.855, 0.586, 7.309], [7.626, 9.654, 0.988], [8.919, 5.191, 0.238], [0.349, 0.299, 7.487]], "O": [[3.375, 2.873, 1.734], [0.579, 0.506, 1.114], [11.219, 2.431, 2.749], [8.843, 0.032, 5.378], [2.069, 1.0, 3.166], [9.356, 0.898, 0.719], [10.882, 11.329, 3.429]], "Si": [[4.805, 10.844, 3.833], [9.344, 6.842, 0.153], [4.432, 8.559, 7.988], [8.433, 1.886, 11.066], [0.764, 6.328, 9.767], [7.603, 6.609, 5.74], [8.404, 7.284, 8.742], [8.329, 4.21, 1.543], [10.612, 11.241, 0.398], [7.786, 3.888, 7.016], [4.609, 3.192, 6.691], [7.567, 6.786, 2.596], [3.925, 9.9, 6.204], [6.722, 8.132, 7.258], [6.586, 2.876, 0.668], [0.469, 3.51, 10.703], [9.97, 6.438, 5.929], [6.468, 1.407, 2.447], [10.861, 10.172, 7.193], [7.724, 9.346, 10.628], [5.862, 1.247, 6.022], [3.071, 7.904, 2.844], [0.383, 8.455, 0.67], [1.4, 4.86, 4.901], [9.889, 10.549, 4.42], [10.446, 3.849, 2.599], [3.18, 9.566, 1.246], [0.629, 0.671, 9.15], [9.394, 2.589, 5.869], [3.72, 7.791, 5.053], [4.546, 5.605, 7.035], [0.757, 7.668, 2.822], [0.842, 3.246, 7.79], [8.017, 10.817, 6.698], [11.307, 8.073, 5.023], [5.407, 5.423, 9.568], [7.457, 2.119, 4.432], [9.033, 9.144, 1.857], [6.786, 4.309, 4.146], [1.746, 6.979, 5.968], [0.242, 1.623, 6.235], [0.538, 0.992, 2.673], [2.746, 6.816, 8.059], [4.618, 5.069, 4.117], [6.111, 9.173, 1.678], [3.406, 1.942, 3.085], [5.292, 6.511, 0.391], [9.11, 10.838, 9.462], [7.335, 9.106, 4.344], [3.206, 3.394, 4.857], [2.412, 9.627, 9.835], [3.232, 4.538, 10.098], [9.514, 3.957, 10.477], [10.427, 4.452, 4.87], [6.603, 3.485, 9.139], [9.105, 5.037, 8.486], [3.596, 1.052, 9.599], [0.902, 5.37, 2.676], [3.79, 5.847, 2.081], [6.584, 1.162, 8.933], [11.244, 5.497, 7.742], [5.355, 10.063, 10.375], [3.12, 2.976, 8.364], [4.189, 3.117, 0.331]]}}, "run_times": ["melt and quenches on learned NEPs in LAMMPS, and an anneal on PET-MAD-S 1.6, 6 runs (107 to 112 atoms): 3,084 to 7,433 s each on 4 vCPUs (AMD EPYC, Intel Xeon).", "r²SCAN+rVV10 relaxation in VASP, 6 runs (107 to 112 atoms): 451 to 1,254 s each on 16 vCPUs (AMD EPYC, Intel Xeon).", "r²SCAN response to a field in VASP, 3 runs (107 to 111 atoms): 1,071 to 2,158 s each on 16 vCPUs (Intel Xeon).", "a step, with no result: 9,504 s on 16 vCPUs (AMD EPYC).", "r²SCAN+rVV10 force constants in VASP, 3 runs (107 to 111 atoms): 543 to 1,383 s each on 16 vCPUs (AMD EPYC).", "r²SCAN+rVV10 elastic constants in VASP, 6 runs (107 to 112 atoms): 907 to 1,703 s each on 16 vCPUs (AMD EPYC, Intel Xeon).", "HSE06 levels in VASP, 4 runs (107 to 111 atoms): 107 to 140 s each on 16 vCPUs (AMD EPYC, Intel Xeon).", "r²SCAN optical spectrum in VASP, 4 runs (107 to 111 atoms): 459 to 592 s each on 16 vCPUs (AMD EPYC).", "r²SCAN response to a field in VASP, with no result: 7,007 s on 16 vCPUs (AMD EPYC)."]}